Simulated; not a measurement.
{"formula": "MnB2", "space_group": "P6/mmm", "property": "sound speeds, the Debye temperature, and rough estimates of the thermal conductivity", "method": {"name": "Christoffel's equation for sound, starting from the crystal as relaxed in PBEsol", "program": "dft", "run_in": "PBEsol", "by_quantity": ["Debye temperature, longitudinal speed of sound, transverse speed of sound: PBEsol, from the elastic constants"], "in_general": "The elastic constants, from strained cells in the ground state's own method, give the speeds and the Debye temperature. Cahill's model gives the conductivity of a glass, and Slack's formula a rough one for the crystal, with no scattering calculated and the anharmonicity guessed from Poisson's ratio. In our test on 51 measured crystals, with r²SCAN's elastic constants, Slack's was typically off by a factor of 2.6, either way. The ground state's own program gives the stresses. Our own scripts fit the elastic constants to them, and apply the published formulas."}, "structure": {"cell": {"a": 2.985, "c": 2.88}, "sites": [["Mn", "1a", 0, 0, 0], ["B", "2d", "1/3", "2/3", 0.5]], "relaxed_in": "PBEsol", "starting_structure": "a measured one from the Crystallography Open Database"}, "values": {"longitudinal_sound_speed_of_a_polycrystal_in_km/s": 9.37, "shear_sound_speed_of_a_polycrystal_in_km/s": 5.63, "Debye_mean_of_the_sound_speeds_in_km/s": 6.17, "highest_sound_speed_in_any_direction_in_km/s": 10.33, "lowest_sound_speed_in_any_direction_in_km/s": 5.19, "acoustic_impedance_of_a_polycrystal_in_MRayl": 53.6, "Debye_temperature_from_the_elastic_constants_in_K": 942, "least_lattice_thermal_conductivity_at_300_K_by_Cahill's_model_in_W/(m_K)": 1.86, "lattice_thermal_conductivity_at_300_K_by_Slack's_formula_in_W/(m_K)": null}, "notes_on_the_results": {"notes": ["Sound, from the elastic constants by the DFT code's PBEsol: in a polycrystal 9.37 km/s lengthwise and 5.63 in shear, from a bulk modulus of 260 GPa, a shear modulus of 181 GPa and a density of 5.72 g/cm³. Its acoustic impedance is 53.6 MRayl.", "The three waves' speeds in km/s are 10.33, 6.39 and 5.19 along a; 7.95, 5.19 and 5.19 along c. Over all directions they range from 5.19 to 10.33.", "Debye temperature: 942 K, from a mean speed of 6.17 km/s, which is over the single crystal's directions and weights the slowest waves most.", "Cahill's model gives 1.86 W/(m K) at 300 K for the conductivity that its lattice would have as a glass, which is roughly the least that it could have.", "In PBEsol it is a metal, whose electrons carry and scatter heat, so Slack's estimate is left out."]}, "run_times": {"this_calculation": ["PBEsol relaxation in a fixed cell for the elastic constants, 5 runs (6 atoms, 6,348 k-points, spin-polarised): from 5 s (1 step) to 63 s (4 steps) on 16 vCPUs, summing to 2.2 min."]}}